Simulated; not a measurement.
{"defect": "In in place of Al", "place": "4.8 Å into the amorphous Al₂O₃ from interface 2, amorphous InGa₃Zn₂O₈ over amorphous Al₂O₃", "stack": "amorphous Al₂O₃ on amorphous InGa₃Zn₂O₈", "series": ["In on the Al site of amorphous Al₂O₃ in a stack of amorphous Al₂O₃ on amorphous InGa₃Zn₂O₈, by its depth at interface 2, amorphous InGa₃Zn₂O₈ over amorphous Al₂O₃"], "model": "The clean cell has 270 atoms and is 11.0 × 11.0 Å in the plane. It repeats 14 Å of amorphous InGa₃Zn₂O₈ and 11 Å of amorphous Al₂O₃, with no vacuum. The periodic stack has 14 Å of amorphous InGa₃Zn₂O₈ and 11 Å of amorphous Al₂O₃, with two abrupt interfaces and no hydrogen. Both glasses were melted and quenched together, with walls to keep their cations from mixing, on the learned potential NEP89, and then annealed on the learned potential PET-MAD, while a restraint kept the layers from polarising along the normal. This one was chosen from 8 that r²SCAN relaxed, by their energies, gaps, built-in fields and odd coordinations. It was quenched as InGaZnO₄, and Ga then replaced half of the In, evenly in depth and on the sites with fewer neighbours. r²SCAN aged it by keeping whichever of 1022 local disturbances lowered it, and relaxed its atoms and its period at a fixed area. The glass rearranged on that replacement, with atoms moving by up to 2.2 Å, so a site may have other neighbours than in the InGaZnO₄ stack. It is one model of many possible local structures.", "method": "Plane-wave PAW DFT in our DFT code, with waves that fade out about a cutoff of 510 eV and end at 561, the one k-point (¼, ¼, ¼) and 0.01 eV of Gaussian smearing. The meta-GGA r²SCAN and the screened hybrid HSE06 each relaxed all the atoms, at a fixed lattice. The learned potential PET-MAD, which knows no charge, relaxed 42 starts near this site and proposed 8 forms. Rough neutral single points, and then the relaxed states' orbitals, suggested which charges could be stable with the Fermi level between about 0.0 and 4.5 eV on HSE06's scale below. No charge past ±4 was tried, nor past ±2 in a cell that differs from the clean one only by an O atom or an added H. r²SCAN relaxed the likeliest forms, and some that were built by rule, with the charge 0 or −1. In each charge that it held, it also relaxed any new form among the lowest two that another learned potential found from those forms and 32 or more distortions. That search had two rounds, whose starts and forms are counted together, repeats included. The second had more and other distortions, and handed up to twice as many forms to r²SCAN. HSE06 relaxed the lowest of them and further starts, with the charge 0 or −1. Each charge's lowest state was then solved again, in every functional, with a free spin and a search for lower electronic states. A charge counts only if it stays at the defect. Its periodic images are removed by this study's own solution of Komsa and Pasquarello's model, with a Gaussian charge and a fitted dipole between layers of calculated permittivity, lined up at the far atoms. As a check, HSE06 relaxed each state again in a cell of twice the area, without that search. A layer's band edges are calculated apart, in the same functional on a k-mesh, and lined up by the potential at its inner atoms. They are the bulk material's, and lack a thin layer's confinement, though a monolayer's are those of the lone sheet. A crystal's have r²SCAN's shift from spin–orbit coupling, which nothing else has, and a glass's lie in the tails of its bands. No energy has vibrations or temperature.", "known_errors": "Against 10 measured levels of dangling bonds at Si and SiC under SiO₂, HSE06 was 0.58 eV off on average (28% of the gap). That failed our check, as it did no better between like cases than predicting no change. On Si its +1/0 levels were on average 0.31 eV too low (28%), and its 0/−1 levels 0.13 eV too high (12%). On SiC those of a C adatom over a second-layer C, which may not be the measured centre, were 2.01 eV too high (62%). Against 46 measured levels of main-group defects in bulk crystals, placed in the middle of such stacks' channels, HSE06 gave a value for 43, and was 0.13 eV off on average (7% of the gap). That missed our marks, but beat predicting no change between like cases. Against 24 measured levels of transition metals placed likewise, HSE06 was 0.18 eV off on average (13% of the gap). That passed our check. Against 9 measured levels in insulators, which are less surely assigned, HSE06 gave a value for 7, and was 0.54 eV off on average (8% of the insulator's calculated gap), mostly too low. That missed our marks, but beat predicting no change between like cases. Against 36 measured valence offsets at insulators, HSE06 was 0.73 eV off on average (36% of their size), mostly too low. That missed our marks, but beat predicting no change between like cases. HSE06's isotropic hyperfine couplings were a median of 22% from 9 measured ones. That missed our marks, but beat predicting no change between like cases. A 4×4 k-mesh moved r²SCAN's formation energies of seven defects by up to 0.03 eV (about 1%) in a stack on Si that is 12 Å wide, and a Si vacancy's by 0.18 eV (about 5%) in one of 11 Å. The search for forms had one round unless the method says two, and it can miss a lower one, above all in a glass. After one round, a harder search put some charge over 0.1 eV lower in r²SCAN in 18 of 70 random defects, by 0.55 eV on average (19% of those formation energies) and up to 1.3. After two, a third round did so in 8 of 50 others, by 0.47 eV on average (23% of those formation energies) and up to 1.0. A state with fewer than two unpaired electrons had our DFT code's light search for lower electronic states, and its standard one lowered none of 180 such states. In 139 defects, VASP's r²SCAN levels on the same structures differed by 0.02 eV on average (0.8% of the first layer's HSE06 gap).", "notes": ["None of the other charges that were tried gave HSE06 a deep level in that range. This cell can't show a shallow level.", "The defect may have further levels in its own layer's wider gap, since a charge whose orbital lies in the bands of amorphous InGa₃Zn₂O₈ can't be kept on it here.", "In HSE06 the valence band of amorphous Al₂O₃ reaches into the gap of amorphous InGa₃Zn₂O₈, to 0.29 eV, so a level or a Fermi level under that lies in that band."], "conventions": "Edges, levels and orbitals count from each functional's own valence edge of amorphous InGa₃Zn₂O₈, where that layer comes nearest to the defect. A formation energy has the Fermi level there, and exchanges atoms with tetragonal In and fcc Al. A solid element has its r²SCAN structure, a dense k-mesh, and no spin unless it's Cr, Mn, Fe, Co or Ni. A hybrid's energy for a metal is a doubtful zero, as the program often warned there of an unstable state, and its search lowered Co and Ni by 0.1 to 0.3 eV an atom. Atoms keep their numbers in the clean stack. The near atoms' places count from the defect's centre, with z across the layers. Each is at its periodic image nearest that, so a bond may cross the cell's edge. An IAO charge is an atom's charge in our DFT code's intrinsic atomic orbitals.", "the_site_in_the_clean_stack_in_HSE06": {"atoms": [{"atom": "Al161", "bonds_angstrom": ["O 1.802", "O 1.837", "O 1.839", "O 1.981", "O 1.988"], "iao_charge": 1.34}]}, "band_edges_eV": {"HSE06": {"amorphous InGa₃Zn₂O₈": {"valence": 0.0, "conduction": 2.86}, "amorphous Al₂O₃": {"valence": 0.29, "conduction": 5.73}}, "HISS": {"amorphous InGa₃Zn₂O₈": {"valence": 0.0, "conduction": 3.81}, "amorphous Al₂O₃": {"valence": 0.25, "conduction": 6.76}}, "TASK": {"amorphous InGa₃Zn₂O₈": {"valence": 0.0, "conduction": 2.71}, "amorphous Al₂O₃": {"valence": 0.19, "conduction": 6.31}}, "r²SCAN": {"amorphous InGa₃Zn₂O₈": {"valence": 0.0, "conduction": 1.71}, "amorphous Al₂O₃": {"valence": 0.25, "conduction": 4.62}}}, "lowest held charges as the Fermi level rises through the gap of amorphous InGa₃Zn₂O₈": {"HSE06": ["0"], "HISS": ["0"], "TASK": ["0"], "r²SCAN": ["0"]}, "charge_states": [{"charge": "0", "formation_energy_eV": {"HSE06": 3.7, "HISS": 3.71, "r²SCAN": 3.58}, "in_HSE06": {"net_spin_moment_mu_B": 0, "atoms": [{"atom": "In271", "bonds_angstrom": {"O71": 2.018, "O217": 2.027, "O244": 2.081, "O255": 2.179, "O79": 2.198}, "iao_charge": 1.35}, {"atom": "Al162", "bonds_angstrom": {"O222": 1.766, "O207": 1.8, "O123": 1.804, "O212": 1.827}, "bond_angles_degrees": [84.2, 88.0, 112.5, 116.1, 118.6, 139.7], "iao_charge": 1.35, "iao_charge_in_the_clean_stack": 1.33}, {"atom": "O269", "bonds_angstrom": {"Al170": 1.726, "Al144": 1.75, "Al165": 2.064}, "bond_angles_degrees": [94.3, 129.3, 135.5], "iao_charge": -0.9, "iao_charge_in_the_clean_stack": -0.91}, {"atom": "Al187", "bonds_angstrom": {"O251": 1.772, "O92": 1.773, "O99": 1.791, "O97": 1.955}, "bond_angles_degrees": [87.4, 88.1, 113.9, 115.1, 117.8, 123.0], "iao_charge": 1.31, "iao_charge_in_the_clean_stack": 1.3}, {"atom": "O249", "bonds_angstrom": {"Al185": 1.825, "Al158": 1.837, "Al159": 1.946}, "bond_angles_degrees": [103.4, 109.2, 114.9], "iao_charge": -0.88, "iao_charge_in_the_clean_stack": -0.86}], "new_bonds_angstrom": {"O71–In271": 2.02, "O79–In271": 2.2, "O97–Al187": 1.96, "Al165–O269": 2.06, "O217–In271": 2.03, "O244–In271": 2.08, "O255–In271": 2.18}, "broken_bonds_angstrom": {"Al162–O269": 2.59, "Al187–O249": 2.57}, "largest_move_of_a_host_atom_angstrom": {"within 5 Å": 0.53, "beyond": 0.48}, "included_correction_for_periodic_images_eV": 0.0, "near_atoms_angstrom": {"In271": [0.0, 0.0, 0.0], "O71": [-0.09, -1.97, -0.42], "O217": [-0.14, 1.94, -0.58], "O244": [1.25, 0.27, 1.64], "O255": [-1.98, -0.08, 0.92], "O79": [1.48, 0.16, -1.62], "Al174": [1.15, 2.22, -1.74], "Al160": [0.49, 1.12, 2.96], "O86": [-0.56, -2.19, 2.27], "Al159": [0.46, -3.02, 1.02], "Al191": [-2.09, -1.31, 2.15], "Al165": [2.93, -0.45, 1.57], "Al151": [-1.27, 3.19, 0.05], "Al175": [-3.32, 0.83, 0.26], "O251": [2.15, -2.29, 1.43], "O73": [-1.09, 1.72, 2.83], "O125": [-2.71, 2.08, -0.8], "O212": [3.66, 0.19, 0.05], "O222": [3.68, 1.41, 2.23], "O97": [3.08, -1.04, 3.51], "Al187": [2.56, -2.87, 3.06], "O123": [-4.5, 1.61, 1.3], "Al162": [4.77, 1.42, 0.83], "O249": [0.81, -4.54, 2.18], "Al144": [-4.96, -1.65, 0.69], "O92": [1.32, -2.74, 4.32], "Al158": [1.4, 4.95, 1.31], "O269": [4.91, -0.97, 1.84], "Al185": [-0.82, -4.89, 2.92], "O207": [5.0, 3.01, 0.02], "Al170": [4.86, -0.76, 3.55], "O99": [3.83, -4.09, 3.37]}}, "change of HSE06's formation energy in a cell of twice the area, eV": -0.04, "higher_forms_without_the_electronic_search": {"r²SCAN": [{"eV_higher": 0.05, "net_spin_moment_mu_B": 0, "new_bonds_angstrom": {"O71–In271": 2.03, "O79–In271": 2.2, "Al165–O269": 2.07, "O217–In271": 2.03, "O244–In271": 2.07, "O255–In271": 2.17}, "broken_bonds_angstrom": {"Al162–O269": 2.61}}, {"eV_higher": 0.29, "net_spin_moment_mu_B": 0, "new_bonds_angstrom": {"O71–In271": 2.02, "O79–In271": 2.11, "O97–Al187": 1.92, "Al165–O269": 2.06, "Al174–O236": 1.77, "O217–In271": 2.04, "O244–In271": 2.1, "O255–In271": 2.23}, "broken_bonds_angstrom": {"O79–Al174": 3.07, "O98–Al174": 3.1, "Al151–O236": 2.74, "Al162–O269": 2.66, "Al187–O249": 2.74}}]}}], "to_add_to_HSE06's_formation_energies_eV": {"with Al from amorphous Al₂O₃ that is in equilibrium with the element O": -7.49}, "charges_tried_and_not_held": {"HSE06": {"−1": "an electron lay in the stack's own empty states, wholly or in part"}, "r²SCAN": {"−1": "an electron lay in the stack's own empty states, wholly or in part"}}, "agreement_of_the_functionals": {"formation_energies_of_one_sign": "1 of 1"}, "run_times": ["r²SCAN relaxation in our DFT code, 5 runs (270 atoms): 85 to 332 s each on 16 vCPUs (AMD EPYC, Intel Xeon).", "search of the defect's forms with the learned potential PET-MAD, 2 runs (270 atoms): 198 to 301 s each on 16 vCPUs (AMD EPYC, Intel Xeon).", "r²SCAN single point with a search for lower states in our DFT code, 2 runs (270 atoms): 137 to 280 s each on 16 vCPUs (AMD EPYC, Intel Xeon).", "r²SCAN rough single points on the proposed forms in our DFT code, 2 runs (270 atoms): 105 to 292 s each on 16 vCPUs (AMD EPYC, Intel Xeon).", "relaxations with a learned potential, and not DFT, 2 runs (270 atoms): 7 to 12 s each on one shared H100.", "r²SCAN relaxation in our DFT code, 2 runs (270 atoms): 13 to 21 s each on one H100.", "HSE06 relaxation in our DFT code, 2 runs (270 to 540 atoms): 25 to 29 s each on one H200.", "HSE06 single point with a search for lower states in our DFT code (270 atoms): 588 s on 32 vCPUs (AMD EPYC).", "HSE06 relaxation in our DFT code, 3 runs (270 to 540 atoms): 23 to 47 s each on one H100.", "HSE06 single point with a search for lower states in our DFT code (270 atoms): 39 s on one H100.", "HISS single point with a search for lower states in our DFT code (270 atoms): 52 s on one H100.", "HISS single point with a search for lower states in our DFT code (270 atoms): 559 s on 32 vCPUs (AMD EPYC).", "TASK single point with a search for lower states in our DFT code, 2 runs (270 atoms): 145 to 305 s each on 16 vCPUs (AMD EPYC)."]}